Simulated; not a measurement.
{"formula": "CoNiSb4", "space_group": "P2/m", "property": "Bader charges", "method": {"name": "r²SCAN, with Bader's analysis of the density", "program": "our DFT code", "known_error": "In our tests on over 100 crystals, our DFT code's and VASP's mean charges of an element differed by 0.01 e in the median, and by about 0.3 e at most, in perchlorates, where our DFT code's match a calculation with all the electrons."}, "notes": ["A Bader charge is not an oxidation state: in a salt it's usually smaller, and in an alloy it also counts how the atoms share the space.", "Our own script averages the atoms' charges, and gives any maximum of the density on a bond between two like atoms of a non-metal or metalloid to those atoms.", "Electrons between the atoms, as in an electride, count as an atom's unless the density has a maximum there.", "The values leave out spin–orbit coupling.", "The remaining notes are on the crystal's structure and ground state.", "r²SCAN puts the magnetic metals Cr, Fe and Co too low in energy beside many of their compounds, so one that has been made can seem unstable, most of all where that element is among its competing phases."], "structure": {"cell": {"a": 5.288, "b": 3.71, "c": 6.323, "beta": 89.87}, "sites": [["Co", "1a", 0, 0, 0], ["Ni", "1h", 0.5, 0.5, 0.5], ["Sb", "2m", 0.2098, 0, 0.6444], ["Sb", "2n", 0.284, 0.5, 0.1377]], "relaxed_in": "r²SCAN", "starting_structure": "a calculated one from the Open Quantum Materials Database"}, "values": {"mean_charges_e": {"Co": -0.27, "Ni": -0.3, "Sb": 0.14}, "mean_basin_volumes_Å3": {"Co": 13.5, "Ni": 14.0, "Sb": 24.1}}, "ground_state": {"method": "r²SCAN", "program": "our DFT code", "energy_above_hull_meV_per_atom": 33, "magnetic_order": "none"}, "run_times": {"this_property": ["Our DFT code, r²SCAN single point with Bader charges (6 atoms, 700 k-points): 40 s on 4 vCPUs (AMD EPYC)."]}}